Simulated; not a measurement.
{"formula": "CdRhF6", "space_group": "R-3", "property": "magnetic ground state among collinear orders", "method": {"name": "r²SCAN", "program": "dft", "known_error": "On insulators without a U in our tests, it told rightly whether a magnet has a net moment or is an antiferromagnet in 124 of 135, missed measured ordered moments by 0.4 μB on average, and gave an order to 9 of 22 that really have none. Its competing phases and elements may have used one too. Put on one zero, their energies agreed within 0.13 meV per atom in nine of ten, but about one magnetic run in fifty ended in another state."}, "notes": ["The moments are spins alone, and a site's is that within a sphere whose radius is about 0.4 of its atom's shortest bond. That holds only a third to three quarters of a 4d or 5d ion's spin."], "caution": "Some of these results are doubtful; see the notes after them.", "structure": {"cell": {"a": 5.123, "c": 14.452}, "sites": [["Cd", "3a", 0, 0, 0], ["Rh", "3b", 0, 0, 0.5], ["F", "18f", 0.0091, 0.3073, 0.4222]], "relaxed_in": "r²SCAN", "starting_structure": "a calculated one from the Materials Project"}, "values": {"magnetic_order": "ferromagnetic", "kind_of_order_is_decided_in_this_method": false, "net_moment_μB_per_formula_unit": 1.0, "magnetisation_T": 0.11, "site_moments_μB": {"Rh": 0.58, "F": 0.04}, "list_of_orders": [{"order": "spins opposed in 2/3 of the Rh–Rh pairs at 5.12 Å and 1/3 at 5.65 Å", "energy_meV_per_magnetic_atom": -0.2}, {"order": "parallel spins", "energy_meV_per_magnetic_atom": 0}, {"order": "spins opposed in 2/3 of the Rh–Rh pairs at 5.12 Å and 2/3 at 5.65 Å", "energy_meV_per_magnetic_atom": 0.0}, {"order": "spins opposed in none of the Rh–Rh pairs at 5.12 Å and all at 5.65 Å", "energy_meV_per_magnetic_atom": 0.2}]}, "ground_state": {"method": "r²SCAN", "program": "dft", "energy_above_hull_meV_per_atom": 0}, "notes_on_the_results": {"notes": ["By their coarse meshes of k-points, the list's energies can be several meV off.", "The lowest orders that were compared lie within 1 meV per magnetic atom of each other, so in this method the crystal would order only below about 10 K, if at all, unless other pairs of spins couple more strongly.", "The magnetic order is undecided, since the lowest states are too close to rank with confidence. One of them has opposed spins and no net moment, and the values are for another.", "No state is clearly lower than this one, of those found from five collinear starts. The list's distances and energies, per Rh, are from rougher runs with fewer k-points, on the structure relaxed from parallel spins. With the full k-points, and relaxed only where that promised a gain, the best other state lies 0.2 meV per Rh lower. That is so slight that parallel spins are shown by convention. The gap depends on the order: in r²SCAN and on the same k-points, another state, with opposed spins and no net moment, has a gap that is 0.07 eV wider. The list leaves out the state without moments, which lies at +251.", "Without a U, the gap in r²SCAN of a compound with moments on an open d shell can be several times too narrow.", "The ground state leaves out spin–orbit coupling, which is strong on Rh, and can change or remove the moments, and with them the order and any gap."]}}